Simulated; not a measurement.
{"material": "amorphous AlN", "defect": "interstitial H", "method": "These results are calculated by density functional theory, in the hybrid HSE06 unless a key names another functional. The film is modelled by 6 periodic cells, with no surface, which were chosen from 12 for a low energy and a wide gap. First the learned potential PET-MAD-S 1.6 quenched them from the melt at about 100 K/ps, with springs to keep hot anions from pairing. r²SCAN then aged each by keeping whichever of over 100 local disturbances lowered it, and r²SCAN+rVV10 relaxed it to zero stress. Plain r²SCAN then relaxed its atoms once more. Each site is a random hollow of a cell. The film only relaxes about the defect, and isn't melted or annealed with it, so an impurity that was there during growth may be bonded otherwise. The search can move the defect by a bond or more, and to another place at each charge. Our plane-wave PAW DFT code relaxed each charge at fixed volume and spin, first in r²SCAN (500 eV) from distorted starts and from the neighbouring charges' structures, and then in HSE06 (450 eV) from the best of those, at the k-point (¼, ¼, ¼), with Γ too for the band edges. Spin–orbit coupling and zero-point motion are left out. Charged cells have Kumagai and Oba's correction, and vertical levels that of Gake et al., both in our own code, with the film's dielectric constants from perturbation theory in r²SCAN, at Γ in one to three of its cells. A carrier that is trapped away from the defect gets a point charge of its own, even in a neutral cell. With a distant carrier the correction is rough, and can be off by more than the error stated below.", "known_error": "In our tests, mostly on vacancies, H and main-group guests in oxides and nitrides, a site's thermodynamic level in HSE06 moved by 0.05 eV in VASP at the same structures (root mean square), by 0.2 in a cell four times as large, and by 0.2 with 60% more starts, which moved a mean of six sites by 0.1. Most hardly moved, and a few by 1 eV or more. Those starts moved HSE06's vertical levels by 0.4 eV, and formation energies in both HSE06 and r²SCAN by 0.2, apart from two sites in Si₃N₄. Where we compared them, HSE06's gaps of such cells lay from about 1.5 eV under measured ones (SiO₂ and AlN) to about 1 over (Nb₂O₅), so whether a level near an edge is in a real film's gap isn't settled.", "check_against_measurements": "We found no measured level of an identified defect in an amorphous nitride. In HSE06, eleven vertical levels in amorphous oxides were 0.9 eV from measured absorption, photoemission and detrapping energies (root mean square), which misses our bar of 0.6, though an absorption also has the attraction that these leave out. The error in a change was 1.2 eV, against 2.1 for predicting none. HSE06's thermodynamic levels in two silicate glasses failed against redox potentials in melts: under 80% of pairs were in order, and changes were worse than predicting none. A melt compensates each charge and these cells don't, and the errors follow the defect's charge, by about 1 eV for each unit.", "definitions": "A level is the Fermi level at which two relaxed charges are equal in energy, whatever barrier lies between them. A vertical level keeps the atoms of its first charge, and has no attraction between electron and hole. Each method's edges are its own highest filled and lowest empty levels of the same cell with nothing added. They can be tail states, and they and the film's own traps can lie on the miscoordinated atoms that a fast quench leaves. U is the level at which a charge gains an electron less that at which it loses one. It is given only at sites where every carrier is on or beside the defect, so its mean needn't be the difference of the mean levels. A carrier counts as spread if under about half of it lies in a sphere of 15 atoms' volume. So small a cell can't hold a shallow, hydrogen-like state. A state with no unpaired electron is spin-restricted. Each method has its own state of each charge, which is the lowest that it found, except that one with a spread carrier has to be 0.7 eV lower to count, and one with a carrier trapped elsewhere 0.5 eV. Charges that weren't tried can be lower, as the film itself can trap further carriers. A bond is any contact within 0.45 Å of the covalent radii's sum that no third atom bridges at over 80°. But two cations, or two anions, that have two N or O neighbours in common count as bonded only if they share a filled orbital near the gap. Formation energies have the Fermi level at the method's own valence edge, and exchange atoms with H₂ molecules. They leave out what the glass itself gained, where undoing the defect shows a gain. An atom's spin or share is that in its Voronoi cell. Where a state lists contacts between the film's cations, two that have an N or O neighbour in common appear only if they share a filled orbital near the gap. A real bond can be missing from that list.", "charges_tried": ["+1", "0", "−1"], "site": "4 of 6", "place_angstrom": [4.64, 5.21, 10.07], "the_host_cells_atoms_by_number_of_bonds_in_r2scan": {"Al": {"3": 1, "4": 46, "5": 7}, "N": {"3": 2, "4": 48, "5": 4}}, "structure_before_relaxing_made_from_the_r2scan_host": {"lattice_angstrom": [[10.64, 0.032, 0.076], [0.032, 10.43, -0.013], [0.077, -0.012, 10.576]], "positions_angstrom": {"Al1": [0.08, 3.07, 1.51], "Al2": [3.07, 3.38, 2.06], "Al3": [7.61, 7.32, 9.14], "Al4": [1.9, 0.42, 2.37], "Al5": [6.91, 9.7, 7.5], "Al6": [1.07, 4.01, 9.24], "Al7": [3.05, 5.89, 10.3], "Al8": [10.5, 1.34, 9.67], "Al9": [6.31, 9.8, 10.33], "Al10": [8.02, 2.43, 0.24], "Al11": [1.27, 5.25, 1.97], "Al12": [1.9, 6.52, 4.48], "Al13": [4.07, 3.33, 9.37], "Al14": [9.0, 4.56, 8.73], "Al15": [5.57, 10.04, 2.49], "Al16": [0.2, 6.33, 6.88], "Al17": [3.34, 9.03, 0.44], "Al18": [6.84, 1.03, 5.59], "Al19": [6.19, 1.98, 8.67], "Al20": [9.83, 1.32, 5.18], "Al21": [0.32, 9.42, 4.92], "Al22": [7.14, 7.57, 1.67], "Al23": [8.48, 9.58, 3.5], "Al24": [8.55, 4.41, 5.58], "Al25": [6.03, 8.56, 4.52], "Al26": [3.07, 5.5, 7.19], "Al27": [9.64, 6.77, 3.81], "Al28": [3.93, 2.73, 6.53], "Al29": [3.9, 0.07, 8.43], "Al30": [5.58, 2.26, 0.91], "Al31": [10.1, 0.77, 2.19], "Al32": [7.27, 4.97, 2.44], "Al33": [9.98, 9.31, 7.76], "Al34": [0.58, 8.18, 1.86], "Al35": [7.62, 2.28, 3.06], "Al36": [5.61, 3.94, 4.78], "Al37": [4.65, 7.67, 8.6], "Al38": [6.13, 4.9, 7.8], "Al39": [1.31, 8.48, 9.44], "Al40": [6.55, 5.11, 10.47], "Al41": [1.56, 1.09, 7.09], "Al42": [4.76, 6.52, 5.56], "Al43": [9.36, 9.02, 0.22], "Al44": [3.12, 8.49, 3.56], "Al45": [0.72, 3.85, 6.39], "Al46": [4.42, 5.67, 2.53], "Al47": [8.21, 7.48, 5.93], "Al48": [4.45, 10.44, 5.56], "Al49": [2.36, 1.4, 10.29], "Al50": [4.65, 2.03, 3.53], "Al51": [9.65, 6.08, 0.57], "Al52": [1.67, 2.32, 4.13], "Al53": [2.36, 8.47, 6.65], "Al54": [8.63, 2.49, 7.47], "N55": [3.01, 5.25, 1.38], "N56": [9.71, 9.47, 2.03], "N57": [10.6, 0.18, 6.51], "N58": [4.95, 9.48, 0.95], "N59": [7.79, 4.22, 7.28], "N60": [4.72, 4.62, 6.38], "N61": [1.64, 5.47, 5.97], "N62": [10.68, 4.83, 8.02], "N63": [0.83, 1.36, 0.94], "N64": [3.75, 7.24, 6.98], "N65": [3.74, 6.7, 3.94], "N66": [1.8, 8.37, 4.89], "N67": [5.96, 6.11, 1.59], "N68": [8.29, 8.37, 7.62], "N69": [3.0, 1.65, 3.05], "N70": [4.53, 3.91, 3.27], "N71": [0.29, 4.58, 0.42], "N72": [9.78, 2.97, 5.95], "N73": [6.18, 9.81, 5.86], "N74": [5.14, 1.95, 5.31], "N75": [9.07, 2.22, 1.83], "N76": [2.22, 9.07, 2.0], "N77": [7.67, 8.48, 10.61], "N78": [9.43, 6.05, 5.59], "N79": [1.22, 3.64, 2.88], "N80": [6.49, 6.97, 5.33], "N81": [6.93, 3.66, 1.12], "N82": [2.08, 2.57, 5.98], "N83": [2.85, 4.7, 8.9], "N84": [5.98, 6.44, 8.87], "N85": [4.34, 1.9, 8.16], "N86": [7.38, 3.95, 4.11], "N87": [0.79, 7.99, 7.64], "N88": [1.35, 2.11, 8.81], "N89": [9.18, 2.68, 9.31], "N90": [6.01, 1.41, 2.54], "N91": [8.37, 5.76, 9.91], "N92": [7.35, 1.2, 7.38], "N93": [10.2, 10.01, 9.45], "N94": [0.72, 6.65, 3.0], "N95": [8.64, 6.3, 2.25], "N96": [5.84, 3.79, 9.25], "N97": [2.64, 10.11, 9.72], "N98": [5.47, 9.42, 8.65], "N99": [0.48, 0.73, 3.77], "N100": [3.13, 7.59, 9.82], "N101": [10.71, 7.64, 0.24], "N102": [6.7, 1.21, 10.29], "N103": [3.04, 10.24, 6.79], "N104": [3.68, 2.52, 0.43], "N105": [9.35, 8.5, 4.69], "N106": [8.22, 0.94, 4.32], "N107": [6.93, 8.87, 2.96], "N108": [4.47, 9.58, 3.95], "H109": [4.64, 5.21, 10.07]}}, "gap_in_hse06_ev": 3.6, "gap_in_r2scan_ev": 2.86, "levels": [{"charges": "+1/0", "above_valence_edge_in_hse06_ev": 3.57, "below_conduction_edge_in_hse06_ev": 0.03, "above_valence_edge_in_r2scan_ev": 2.91, "notes_on_hse06": ["Here a carrier lies mainly on the film's atoms beyond the defect's first neighbours at charge 0, in a trap that the film has anyway or that the defect made."]}, {"charges": "0/−1", "above_valence_edge_in_hse06_ev": 1.92, "below_conduction_edge_in_hse06_ev": 1.68, "above_valence_edge_in_r2scan_ev": 1.27, "notes_on_hse06": ["Here a carrier lies mainly on the film's atoms beyond the defect's first neighbours at charge 0, in a trap that the film has anyway or that the defect made."]}, {"charges": "+1/−1", "above_valence_edge_in_hse06_ev": 2.75, "below_conduction_edge_in_hse06_ev": 0.86, "above_valence_edge_in_r2scan_ev": 2.09}], "states_in_hse06": [{"charge": "+1", "unpaired_electrons": 0, "carriers": "on or beside the defect", "lowest_of_the_charges_tried_at_fermi_levels": "below 2.75 eV", "formation_energy_in_hse06_ev": -2.8, "formation_energy_in_r2scan_ev": -2.13, "correction_included_in_hse06_ev": 0.19, "bonds_of_the_added_H": "N at 1.02 Å", "unpaired_electrons_tried_in_either_method": [0], "starts": {"HSE06": 1, "r²SCAN": 32}, "largest_force_ev_per_angstrom": 0.048, "relaxed_positions_of_atoms_that_moved_over_0.15_angstrom": {"Al30": [5.12, 1.38, 0.82], "N58": [4.89, 9.91, 0.91], "N81": [7.05, 3.81, 1.15], "H109": [6.16, 3.56, 11.94]}}, {"charge": "0", "unpaired_electrons": 1, "carriers": "some trapped elsewhere in the film", "formation_energy_in_hse06_ev": 0.77, "formation_energy_in_r2scan_ev": 0.79, "bonds_of_the_added_H": "N at 1.02 Å", "shortest_new_or_shortened_unbridged_contacts_between_the_films_cations": ["Al36–Al42 at 2.54 Å"], "atoms_with_most_spin": [{"atom": "Al36", "spin": 0.31, "from_the_added_atom_angstrom": 3.4, "bonds": "N at 1.87, N at 1.92, N at 2.05, Al at 2.54 Å"}, {"atom": "Al42", "spin": 0.14, "from_the_added_atom_angstrom": 5.2, "bonds": "N at 1.82, N at 1.95, N at 1.95, N at 2.15, Al at 2.54 Å"}, {"atom": "N80", "spin": 0.1, "from_the_added_atom_angstrom": 5.4, "bonds": "Al at 1.81, Al at 1.82, Al at 1.84 Å"}], "other_minima": [{"uncorrected_energy_over_this_in_hse06_ev": 0.69, "unpaired_electrons": 1, "carriers": "on or beside the defect"}], "unpaired_electrons_tried_in_either_method": [1], "starts": {"HSE06": 3, "r²SCAN": 20}, "largest_force_ev_per_angstrom": 0.022, "relaxed_positions_of_atoms_that_moved_over_0.15_angstrom": {"Al30": [5.12, 1.38, 0.83], "Al36": [5.61, 4.19, 4.67], "N58": [4.88, 9.91, 0.91], "N81": [7.05, 3.82, 1.15], "N104": [3.58, 2.41, 0.38], "H109": [6.16, 3.57, 11.94]}}, {"charge": "−1", "unpaired_electrons": 0, "lowest_of_the_charges_tried_at_fermi_levels": "above 2.75 eV", "formation_energy_in_hse06_ev": 2.7, "formation_energy_in_r2scan_ev": 2.06, "correction_included_in_hse06_ev": 0.17, "bonds_of_the_added_H": "Al at 1.62, Al at 1.73 Å", "unpaired_electrons_tried_in_either_method": [0], "starts": {"HSE06": 1, "r²SCAN": 22}, "largest_force_ev_per_angstrom": 0.048, "relaxed_positions_of_atoms_that_moved_over_0.15_angstrom": {"Al7": [3.31, 5.79, 10.36], "Al39": [1.41, 8.33, 9.45], "N96": [5.98, 3.69, 9.12], "H109": [4.71, 4.97, 10.49]}}]}